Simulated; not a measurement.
{"formula": "Mn7SiO12", "space_group": "Fdd2", "property": "the elastic constants, and the bulk, shear and Young's moduli", "method": {"name": "small strains, starting from the crystal as relaxed in PBEsol", "program": "our DFT code", "run_in": "PBEsol", "as_run": ["Our DFT code strained the relaxed crystal, in PBEsol."], "by_quantity": ["elastic constant C₁₁, elastic constant C₁₂, elastic constant C₁₃, elastic constant C₃₃, elastic constant C₄₄, elastic constant C₆₆: PBEsol; in the listed cell's axes, as a mean over any domains of the calculated Fdd2 structure"], "in_general": "The cell is strained slightly along each independent direction, its atoms are relaxed, and the elastic constants are read from the stresses, in the ground state's own method and magnetic order. The moduli are Hill's means for a dense polycrystal at 0 K. They say how a perfect crystal gives at first, and nothing of when it yields or breaks. Our DFT code, VASP or ABINIT gives the forces and stresses, and our own scripts fit the constants to them. Outside our DFT code they also relax the atoms, and they correct VASP's stress for its cutoff."}, "notes": ["Our DFT code strained the relaxed crystal, in PBEsol."], "values": {"bulk_modulus_in_GPa": 179, "shear_modulus_in_GPa": 70, "Young's_modulus_in_GPa": 186}, "structure": {"cell": {"a": 13.292, "b": 18.486, "c": 13.291}, "sites": [["Mn", "8a", 0, 0, 0], ["Mn", "8a", 0, 0, 0.2288], ["Mn", "8a", 0, 0, 0.4612], ["Mn", "8a", 0, 0, 0.7381], ["Mn", "16b", 0.0193, 0.2498, 0.98], ["Mn", "16b", 0.1065, 0.1248, 0.5868], ["Mn", "16b", 0.1072, 0.3748, 0.3729], ["Mn", "16b", 0.1239, 0.1246, 0.3551], ["Mn", "16b", 0.1246, 0.375, 0.1044], ["Si", "16b", 0.0003, 0.2499, 0.2305], ["O", "16b", 0.0163, 0.0681, 0.8934], ["O", "16b", 0.0178, 0.4305, 0.0632], ["O", "16b", 0.0235, 0.3012, 0.1338], ["O", "16b", 0.0237, 0.1994, 0.8278], ["O", "16b", 0.0253, 0.4321, 0.8507], ["O", "16b", 0.0266, 0.0684, 0.107], ["O", "16b", 0.0837, 0.181, 0.4622], ["O", "16b", 0.0861, 0.3183, 0.4963], ["O", "16b", 0.0963, 0.3013, 0.7066], ["O", "16b", 0.0976, 0.1991, 0.2536], ["O", "16b", 0.1211, 0.0677, 0.7057], ["O", "16b", 0.1223, 0.4312, 0.2564]], "relaxed_in": "PBEsol", "starting_structure": "a measured one from the Crystallography Open Database"}, "notes_on_the_results": {"notes": ["Elastic constants in GPa (atoms relaxed under strains of about 1%, x along a and y in the plane of a and b): C₁₁ = 258, C₁₂ = 137, C₁₃ = 131, C₂₂ = 297, C₂₃ = 137, C₃₃ = 253, C₄₄ = 80.4, C₅₅ = 58.9, C₆₆ = 80.6.", "A polycrystal, by Hill's mean: bulk modulus 179 GPa, shear modulus 70.2 GPa, Young's modulus 186 GPa, Poisson's ratio 0.33."]}, "run_times": {"this_calculation": ["Our DFT code, PBEsol relaxation in a fixed cell for the elastic constants, 4 runs (80 atoms, 5×5×5 k-mesh, spin-polarised): from 91 min (10 steps) to 4.1 h (11 steps) on 32 vCPUs, summing to 9.3 h.", "Our DFT code, PBEsol relaxation in a fixed cell for the elastic constants, 3 runs (80 atoms, 5×5×5 k-mesh, spin-polarised): from 39 min (4 steps) to 2.1 h (11 steps) on 16 vCPUs (AMD EPYC), summing to 4.2 h.", "Our DFT code, PBEsol single point for the elastic constants (80 atoms, 5×5×5 k-mesh, spin-polarised): 44 min on 16 vCPUs (Intel Xeon).", "Together these used 375 vCPU-hours."]}}